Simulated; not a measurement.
{"formula": "WFeSn", "space_group": "F-43m", "property": "Mössbauer parameters", "of": {"nucleus": "119Sn"}, "method": {"name": "r²SCAN", "program": "dft", "known_error": "In our tests its isomer shifts missed 27 measured ones by 0.12 mm/s on average, and its splittings were typically a quarter off, and too large for tin(II)."}, "notes": ["The parameters are for atoms at rest. Velocities are for the γ ray of 23.87 keV.", "The isomer shift is against CaSnO₃ or SnO₂, from the density at the nucleus by a straight line that is fitted to the measured shifts of 27 sites. How well it ranks similar crystals hasn't been tested.", "The values leave out spin–orbit coupling.", "The remaining notes are on the crystal's structure and ground state.", "In an intermetallic compound, boride, carbide or silicide of a transition metal, the gap in r²SCAN can be too wide as well as too narrow."], "structure": {"cell": {"a": 5.844}, "sites": [["W", "4a", 0, 0, 0], ["Fe", "4c", 0.25, 0.25, 0.25], ["Sn", "4b", 0.5, 0.5, 0.5]], "relaxed_in": "r²SCAN", "starting_structure": "a calculated one from the Open Quantum Materials Database"}, "values": {"sites": {"Sn": {"isomer_shift_mm_per_s": 1.34, "quadrupole_splitting_mm_per_s": 0}}}, "ground_state": {"method": "r²SCAN", "program": "dft", "energy_above_hull_meV_per_atom": 326, "magnetic_order": "none"}, "notes_on_the_results": {"notes": ["By Löwdin's projections, Sn's valence shell holds 1.32 s and 3.09 p electrons. These counts move charge from anions to cations, so they compare only between sites with like neighbours, and to about 0.03 electron. In a few test crystals an s electron was worth about +3.6 mm/s of shift, and a p electron −0.4."]}, "run_times": {"this_property": ["r²SCAN single point with electric field gradients (3 atoms, 9×9×9 k-mesh): 7 s on 4 vCPUs (Intel Xeon).", "r²SCAN single point (3 atoms, 9×9×9 k-mesh): 5 s on 4 vCPUs (Intel Xeon).", "Together these used 48 vCPU-seconds."]}}